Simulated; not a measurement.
{"series": "A free film of a compound in the phase monoclinic (P2₁/c) with (-111) faces, 6 layers of cations thick, at its crystal's own lattice, bare, doped with 1 × (1 Be for the host's cation and 1 O vacancy) in the cell", "what_changes": "the compound", "about": "These values are gathered from the members' own records, and the series may have further members that aren't given here. A pair of members is compared in the methods that have both. The methods disagree on it if two put it in opposite orders, each by more than any stated margin, and it's otherwise too close to tell if one is within that margin. Signs are counted likewise. A percentage is null where the mean size is within the margin. Agreement between methods doesn't show that they're right.", "quantities": [{"quantity": "the segregation energy from the middle to the top layer, in eV for each atom of the first-named dopant", "methods_and_checks": ["Single points, in VASP unless another code is named, on r²SCAN+rVV10 structures that the learned potential PET-MAD searched, at 0 K with static nuclei. One-shot HSE06 is HSE06's energy and levels on r²SCAN+rVV10's orbitals, without self-consistency. Each member is in the lowest form that was found to keep its phase and its dopants' depth, and their sites in those needn't be alike. r²SCAN+rVV10's segregation energies, against 4 estimated from annealed surfaces (Y in ZrO2 and Al2O3, Ca in MgO and Mg in Al2O3): 143% off on average (our mark is 50%), and 3 are too large in size; 4 of 4 have the right sign. This missed our marks. Their trends across dopants, and the solution energies, are unchecked. A search with twice the effort, from another seed, found a lower form, by over 0.05 eV a cell, in 3 of 35 of the dopants' depths that keep their phase. The largest gain was 1.05 eV a cell, or 70% of their mean solution energy."], "members": [{"member": "HfO2", "note": "Its record lists doubts. With the dopants in the second layer, the O vacancy has ended at or partly at the top face, so the values there include its own segregation.", "r²SCAN+rVV10": -2.266, "r²SCAN": -2.101, "PBEsol": -1.971, "LDA": -2.131, "one-shot HSE06": -2.032}, {"member": "ZrO2", "note": "Its record lists doubts. With the dopants in the second layer, the O vacancy has ended at or partly at the top face, so the values there include its own segregation.", "r²SCAN+rVV10": -2.121, "r²SCAN": -1.972, "PBEsol": -1.881, "LDA": -2.035, "one-shot HSE06": -1.952}, {"member": "Hf0.5Zr0.5O2", "note": "Its record lists doubts. With the dopants in the second layer, the O vacancy has ended at or partly at the top face, so the values there include its own segregation.", "r²SCAN+rVV10": -2.192, "r²SCAN": -2.03, "PBEsol": -1.916, "LDA": -2.067, "one-shot HSE06": -1.974}], "agreement": {"margin": 0.03, "all methods": {"on_each_member's_sign": {"agree": 3, "disagree": 0}, "on_each_pair's_order": {"agree": 2, "disagree": 0, "too_close_to_tell": 1}}, "r²SCAN against r²SCAN+rVV10": {"on_each_member's_sign": {"agree": 3, "disagree": 0}, "on_each_pair's_order": {"agree": 3, "disagree": 0}, "mean_difference": 0.159, "mean_absolute_difference_as_percent_of_the_mean_size": 7.2, "mean_absolute_difference_in_changes_between_members_as_percent_of_their_mean_size": 11.0}, "PBEsol against r²SCAN+rVV10": {"on_each_member's_sign": {"agree": 3, "disagree": 0}, "on_each_pair's_order": {"agree": 3, "disagree": 0}, "mean_difference": 0.27, "mean_absolute_difference_as_percent_of_the_mean_size": 12.3, "mean_absolute_difference_in_changes_between_members_as_percent_of_their_mean_size": 37.9}, "LDA against r²SCAN+rVV10": {"on_each_member's_sign": {"agree": 3, "disagree": 0}, "on_each_pair's_order": {"agree": 3, "disagree": 0}, "mean_difference": 0.115, "mean_absolute_difference_as_percent_of_the_mean_size": 5.3, "mean_absolute_difference_in_changes_between_members_as_percent_of_their_mean_size": 33.8}, "one-shot HSE06 against r²SCAN+rVV10": {"on_each_member's_sign": {"agree": 3, "disagree": 0}, "on_each_pair's_order": {"agree": 2, "disagree": 0, "too_close_to_tell": 1}, "mean_difference": 0.207, "mean_absolute_difference_as_percent_of_the_mean_size": 9.4, "mean_absolute_difference_in_changes_between_members_as_percent_of_their_mean_size": 44.8}}}, {"quantity": "the segregation energy from the middle to the second layer, in eV for each atom of the first-named dopant", "methods_and_checks": ["Single points, in VASP unless another code is named, on r²SCAN+rVV10 structures that the learned potential PET-MAD searched, at 0 K with static nuclei. One-shot HSE06 is HSE06's energy and levels on r²SCAN+rVV10's orbitals, without self-consistency. Each member is in the lowest form that was found to keep its phase and its dopants' depth, and their sites in those needn't be alike. r²SCAN+rVV10's segregation energies, against 4 estimated from annealed surfaces (Y in ZrO2 and Al2O3, Ca in MgO and Mg in Al2O3): 143% off on average (our mark is 50%), and 3 are too large in size; 4 of 4 have the right sign. This missed our marks. Their trends across dopants, and the solution energies, are unchecked. A search with twice the effort, from another seed, found a lower form, by over 0.05 eV a cell, in 3 of 35 of the dopants' depths that keep their phase. The largest gain was 1.05 eV a cell, or 70% of their mean solution energy."], "members": [{"member": "HfO2", "note": "Its record lists doubts. With the dopants in the second layer, the O vacancy has ended at or partly at the top face, so the values there include its own segregation.", "r²SCAN+rVV10": -0.681, "r²SCAN": -0.519, "PBEsol": -0.534, "LDA": -0.731, "one-shot HSE06": -0.444}, {"member": "ZrO2", "note": "Its record lists doubts. With the dopants in the second layer, the O vacancy has ended at or partly at the top face, so the values there include its own segregation.", "r²SCAN+rVV10": -0.78, "r²SCAN": -0.631, "PBEsol": -0.663, "LDA": -0.86, "one-shot HSE06": -0.581}, {"member": "Hf0.5Zr0.5O2", "note": "Its record lists doubts. With the dopants in the second layer, the O vacancy has ended at or partly at the top face, so the values there include its own segregation.", "r²SCAN+rVV10": -0.693, "r²SCAN": -0.538, "PBEsol": -0.575, "LDA": -0.76, "one-shot HSE06": -0.476}], "agreement": {"margin": 0.03, "all methods": {"on_each_member's_sign": {"agree": 3, "disagree": 0}, "on_each_pair's_order": {"agree": 2, "disagree": 0, "too_close_to_tell": 1}}, "r²SCAN against r²SCAN+rVV10": {"on_each_member's_sign": {"agree": 3, "disagree": 0}, "on_each_pair's_order": {"agree": 2, "disagree": 0, "too_close_to_tell": 1}, "mean_difference": 0.155, "mean_absolute_difference_as_percent_of_the_mean_size": 21.6, "mean_absolute_difference_in_changes_between_members_as_percent_of_their_mean_size": 13.1}, "PBEsol against r²SCAN+rVV10": {"on_each_member's_sign": {"agree": 3, "disagree": 0}, "on_each_pair's_order": {"agree": 2, "disagree": 0, "too_close_to_tell": 1}, "mean_difference": 0.127, "mean_absolute_difference_as_percent_of_the_mean_size": 17.7, "mean_absolute_difference_in_changes_between_members_as_percent_of_their_mean_size": 30.3}, "LDA against r²SCAN+rVV10": {"on_each_member's_sign": {"agree": 3, "disagree": 0}, "on_each_pair's_order": {"agree": 2, "disagree": 0, "too_close_to_tell": 1}, "mean_difference": -0.0657, "mean_absolute_difference_as_percent_of_the_mean_size": 9.1, "mean_absolute_difference_in_changes_between_members_as_percent_of_their_mean_size": 30.3}, "one-shot HSE06 against r²SCAN+rVV10": {"on_each_member's_sign": {"agree": 3, "disagree": 0}, "on_each_pair's_order": {"agree": 2, "disagree": 0, "too_close_to_tell": 1}, "mean_difference": 0.218, "mean_absolute_difference_as_percent_of_the_mean_size": 30.3, "mean_absolute_difference_in_changes_between_members_as_percent_of_their_mean_size": 38.4}}}, {"quantity": "the segregation energy from the second to the top layer, in eV for each atom of the first-named dopant", "methods_and_checks": ["Single points, in VASP unless another code is named, on r²SCAN+rVV10 structures that the learned potential PET-MAD searched, at 0 K with static nuclei. One-shot HSE06 is HSE06's energy and levels on r²SCAN+rVV10's orbitals, without self-consistency. Each member is in the lowest form that was found to keep its phase and its dopants' depth, and their sites in those needn't be alike. r²SCAN+rVV10's segregation energies, against 4 estimated from annealed surfaces (Y in ZrO2 and Al2O3, Ca in MgO and Mg in Al2O3): 143% off on average (our mark is 50%), and 3 are too large in size; 4 of 4 have the right sign. This missed our marks. Their trends across dopants, and the solution energies, are unchecked. A search with twice the effort, from another seed, found a lower form, by over 0.05 eV a cell, in 3 of 35 of the dopants' depths that keep their phase. The largest gain was 1.05 eV a cell, or 70% of their mean solution energy."], "members": [{"member": "HfO2", "note": "Its record lists doubts. With the dopants in the second layer, the O vacancy has ended at or partly at the top face, so the values there include its own segregation.", "r²SCAN+rVV10": -1.585, "r²SCAN": -1.583, "PBEsol": -1.437, "LDA": -1.4, "one-shot HSE06": -1.588}, {"member": "ZrO2", "note": "Its record lists doubts. With the dopants in the second layer, the O vacancy has ended at or partly at the top face, so the values there include its own segregation.", "r²SCAN+rVV10": -1.341, "r²SCAN": -1.341, "PBEsol": -1.218, "LDA": -1.176, "one-shot HSE06": -1.371}, {"member": "Hf0.5Zr0.5O2", "note": "Its record lists doubts. With the dopants in the second layer, the O vacancy has ended at or partly at the top face, so the values there include its own segregation.", "r²SCAN+rVV10": -1.499, "r²SCAN": -1.492, "PBEsol": -1.341, "LDA": -1.307, "one-shot HSE06": -1.498}], "agreement": {"margin": 0.03, "all methods": {"on_each_member's_sign": {"agree": 3, "disagree": 0}, "on_each_pair's_order": {"agree": 3, "disagree": 0}}, "r²SCAN against r²SCAN+rVV10": {"on_each_member's_sign": {"agree": 3, "disagree": 0}, "on_each_pair's_order": {"agree": 3, "disagree": 0}, "mean_difference": 0.003, "mean_absolute_difference_as_percent_of_the_mean_size": 0.2, "mean_absolute_difference_in_changes_between_members_as_percent_of_their_mean_size": 2.9}, "PBEsol against r²SCAN+rVV10": {"on_each_member's_sign": {"agree": 3, "disagree": 0}, "on_each_pair's_order": {"agree": 3, "disagree": 0}, "mean_difference": 0.143, "mean_absolute_difference_as_percent_of_the_mean_size": 9.7, "mean_absolute_difference_in_changes_between_members_as_percent_of_their_mean_size": 14.3}, "LDA against r²SCAN+rVV10": {"on_each_member's_sign": {"agree": 3, "disagree": 0}, "on_each_pair's_order": {"agree": 3, "disagree": 0}, "mean_difference": 0.181, "mean_absolute_difference_as_percent_of_the_mean_size": 12.2, "mean_absolute_difference_in_changes_between_members_as_percent_of_their_mean_size": 11.1}, "one-shot HSE06 against r²SCAN+rVV10": {"on_each_member's_sign": {"agree": 3, "disagree": 0}, "on_each_pair's_order": {"agree": 3, "disagree": 0}, "mean_difference": -0.0107, "mean_absolute_difference_as_percent_of_the_mean_size": 0.8, "mean_absolute_difference_in_changes_between_members_as_percent_of_their_mean_size": 12.7}}}, {"quantity": "the solution energy in the middle, against the dopants' and the host's own compounds, in eV for each atom of the first-named dopant", "methods_and_checks": ["Single points, in VASP unless another code is named, on r²SCAN+rVV10 structures that the learned potential PET-MAD searched, at 0 K with static nuclei. One-shot HSE06 is HSE06's energy and levels on r²SCAN+rVV10's orbitals, without self-consistency. Each member is in the lowest form that was found to keep its phase and its dopants' depth, and their sites in those needn't be alike. r²SCAN+rVV10's segregation energies, against 4 estimated from annealed surfaces (Y in ZrO2 and Al2O3, Ca in MgO and Mg in Al2O3): 143% off on average (our mark is 50%), and 3 are too large in size; 4 of 4 have the right sign. This missed our marks. Their trends across dopants, and the solution energies, are unchecked. A search with twice the effort, from another seed, found a lower form, by over 0.05 eV a cell, in 3 of 35 of the dopants' depths that keep their phase. The largest gain was 1.05 eV a cell, or 70% of their mean solution energy."], "members": [{"member": "HfO2", "note": "Its record lists doubts. With the dopants in the second layer, the O vacancy has ended at or partly at the top face, so the values there include its own segregation.", "r²SCAN+rVV10": 3.384, "r²SCAN": 3.172, "PBEsol": 3.066, "LDA": 3.309, "one-shot HSE06": 3.06}, {"member": "ZrO2", "note": "Its record lists doubts. With the dopants in the second layer, the O vacancy has ended at or partly at the top face, so the values there include its own segregation.", "r²SCAN+rVV10": 3.238, "r²SCAN": 3.039, "PBEsol": 2.943, "LDA": 3.194, "one-shot HSE06": 2.955}, {"member": "Hf0.5Zr0.5O2", "note": "Its record lists doubts. With the dopants in the second layer, the O vacancy has ended at or partly at the top face, so the values there include its own segregation.", "r²SCAN+rVV10": 3.27, "r²SCAN": 3.068, "PBEsol": 2.975, "LDA": 3.215, "one-shot HSE06": 2.974}], "agreement": {"margin": 0.03, "all methods": {"on_each_member's_sign": {"agree": 3, "disagree": 0}, "on_each_pair's_order": {"agree": 2, "disagree": 0, "too_close_to_tell": 1}}, "r²SCAN against r²SCAN+rVV10": {"on_each_member's_sign": {"agree": 3, "disagree": 0}, "on_each_pair's_order": {"agree": 2, "disagree": 0, "too_close_to_tell": 1}, "mean_difference": -0.204, "mean_absolute_difference_as_percent_of_the_mean_size": 6.2, "mean_absolute_difference_in_changes_between_members_as_percent_of_their_mean_size": 8.9}, "PBEsol against r²SCAN+rVV10": {"on_each_member's_sign": {"agree": 3, "disagree": 0}, "on_each_pair's_order": {"agree": 3, "disagree": 0}, "mean_difference": -0.303, "mean_absolute_difference_as_percent_of_the_mean_size": 9.2, "mean_absolute_difference_in_changes_between_members_as_percent_of_their_mean_size": 15.8}, "LDA against r²SCAN+rVV10": {"on_each_member's_sign": {"agree": 3, "disagree": 0}, "on_each_pair's_order": {"agree": 2, "disagree": 0, "too_close_to_tell": 1}, "mean_difference": -0.058, "mean_absolute_difference_as_percent_of_the_mean_size": 1.8, "mean_absolute_difference_in_changes_between_members_as_percent_of_their_mean_size": 21.2}, "one-shot HSE06 against r²SCAN+rVV10": {"on_each_member's_sign": {"agree": 3, "disagree": 0}, "on_each_pair's_order": {"agree": 2, "disagree": 0, "too_close_to_tell": 1}, "mean_difference": -0.301, "mean_absolute_difference_as_percent_of_the_mean_size": 9.1, "mean_absolute_difference_in_changes_between_members_as_percent_of_their_mean_size": 28.1}}}, {"quantity": "the solution energy in the top layer, against the dopants' and the host's own compounds, in eV for each atom of the first-named dopant", "methods_and_checks": ["Single points, in VASP unless another code is named, on r²SCAN+rVV10 structures that the learned potential PET-MAD searched, at 0 K with static nuclei. One-shot HSE06 is HSE06's energy and levels on r²SCAN+rVV10's orbitals, without self-consistency. Each member is in the lowest form that was found to keep its phase and its dopants' depth, and their sites in those needn't be alike. r²SCAN+rVV10's segregation energies, against 4 estimated from annealed surfaces (Y in ZrO2 and Al2O3, Ca in MgO and Mg in Al2O3): 143% off on average (our mark is 50%), and 3 are too large in size; 4 of 4 have the right sign. This missed our marks. Their trends across dopants, and the solution energies, are unchecked. A search with twice the effort, from another seed, found a lower form, by over 0.05 eV a cell, in 3 of 35 of the dopants' depths that keep their phase. The largest gain was 1.05 eV a cell, or 70% of their mean solution energy."], "members": [{"member": "HfO2", "note": "Its record lists doubts. With the dopants in the second layer, the O vacancy has ended at or partly at the top face, so the values there include its own segregation.", "r²SCAN+rVV10": 1.119, "r²SCAN": 1.071, "PBEsol": 1.095, "LDA": 1.178, "one-shot HSE06": 1.027}, {"member": "ZrO2", "note": "Its record lists doubts. With the dopants in the second layer, the O vacancy has ended at or partly at the top face, so the values there include its own segregation.", "r²SCAN+rVV10": 1.117, "r²SCAN": 1.067, "PBEsol": 1.062, "LDA": 1.159, "one-shot HSE06": 1.002}, {"member": "Hf0.5Zr0.5O2", "note": "Its record lists doubts. With the dopants in the second layer, the O vacancy has ended at or partly at the top face, so the values there include its own segregation.", "r²SCAN+rVV10": 1.077, "r²SCAN": 1.038, "PBEsol": 1.059, "LDA": 1.148, "one-shot HSE06": 1.0}], "agreement": {"margin": 0.03, "all methods": {"on_each_member's_sign": {"agree": 3, "disagree": 0}, "on_each_pair's_order": {"agree": 0, "disagree": 0, "too_close_to_tell": 3}}, "r²SCAN against r²SCAN+rVV10": {"on_each_member's_sign": {"agree": 3, "disagree": 0}, "on_each_pair's_order": {"agree": 1, "disagree": 0, "too_close_to_tell": 2}, "mean_difference": -0.0457, "mean_absolute_difference_as_percent_of_the_mean_size": 4.1, "mean_absolute_difference_in_changes_between_members_as_percent_of_their_mean_size": null}, "PBEsol against r²SCAN+rVV10": {"on_each_member's_sign": {"agree": 3, "disagree": 0}, "on_each_pair's_order": {"agree": 1, "disagree": 0, "too_close_to_tell": 2}, "mean_difference": -0.0323, "mean_absolute_difference_as_percent_of_the_mean_size": 2.9, "mean_absolute_difference_in_changes_between_members_as_percent_of_their_mean_size": null}, "LDA against r²SCAN+rVV10": {"on_each_member's_sign": {"agree": 3, "disagree": 0}, "on_each_pair's_order": {"agree": 0, "disagree": 0, "too_close_to_tell": 3}, "mean_difference": 0.0573, "mean_absolute_difference_as_percent_of_the_mean_size": 5.2, "mean_absolute_difference_in_changes_between_members_as_percent_of_their_mean_size": null}, "one-shot HSE06 against r²SCAN+rVV10": {"on_each_member's_sign": {"agree": 3, "disagree": 0}, "on_each_pair's_order": {"agree": 0, "disagree": 0, "too_close_to_tell": 3}, "mean_difference": -0.0947, "mean_absolute_difference_as_percent_of_the_mean_size": 8.6, "mean_absolute_difference_in_changes_between_members_as_percent_of_their_mean_size": null}}}, {"quantity": "the change in the top's vacuum level over the bottom's, with the dopants in the top layer, in eV", "methods_and_checks": ["Single points, in VASP unless another code is named, on r²SCAN+rVV10 structures that the learned potential PET-MAD searched, at 0 K with static nuclei. One-shot HSE06 is HSE06's energy and levels on r²SCAN+rVV10's orbitals, without self-consistency. Each member is in the lowest form that was found to keep its phase and its dopants' depth, and their sites in those needn't be alike. It hasn't been checked against measurements. A search with twice the effort, from another seed, found a lower form, by over 0.05 eV a cell, in 3 of 35 of the dopants' depths that keep their phase. The largest gain was 1.05 eV a cell, or 70% of their mean solution energy. A doped film often has several nearly tied forms, and which is lowest can change the vacuum's step by 1 eV, or as much as its whole size."], "members": [{"member": "HfO2", "note": "Its record lists doubts. With the dopants in the second layer, the O vacancy has ended at or partly at the top face, so the values there include its own segregation.", "r²SCAN+rVV10": 0.32, "r²SCAN": 0.32, "PBEsol": 0.29, "LDA": 0.29}, {"member": "ZrO2", "note": "Its record lists doubts. With the dopants in the second layer, the O vacancy has ended at or partly at the top face, so the values there include its own segregation.", "r²SCAN+rVV10": 0.25, "r²SCAN": 0.26, "PBEsol": 0.23, "LDA": 0.23}, {"member": "Hf0.5Zr0.5O2", "note": "Its record lists doubts. With the dopants in the second layer, the O vacancy has ended at or partly at the top face, so the values there include its own segregation.", "r²SCAN+rVV10": 0.27, "r²SCAN": 0.27, "PBEsol": 0.24, "LDA": 0.24}], "agreement": {"margin": 0.05, "all methods": {"on_each_member's_sign": {"agree": 3, "disagree": 0}, "on_each_pair's_order": {"agree": 1, "disagree": 0, "too_close_to_tell": 2}}, "r²SCAN against r²SCAN+rVV10": {"on_each_member's_sign": {"agree": 3, "disagree": 0}, "on_each_pair's_order": {"agree": 1, "disagree": 0, "too_close_to_tell": 2}, "mean_difference": 0.00333, "mean_absolute_difference_as_percent_of_the_mean_size": 1.2, "mean_absolute_difference_in_changes_between_members_as_percent_of_their_mean_size": null}, "PBEsol against r²SCAN+rVV10": {"on_each_member's_sign": {"agree": 3, "disagree": 0}, "on_each_pair's_order": {"agree": 1, "disagree": 0, "too_close_to_tell": 2}, "mean_difference": -0.0267, "mean_absolute_difference_as_percent_of_the_mean_size": 9.5, "mean_absolute_difference_in_changes_between_members_as_percent_of_their_mean_size": null}, "LDA against r²SCAN+rVV10": {"on_each_member's_sign": {"agree": 3, "disagree": 0}, "on_each_pair's_order": {"agree": 1, "disagree": 0, "too_close_to_tell": 2}, "mean_difference": -0.0267, "mean_absolute_difference_as_percent_of_the_mean_size": 9.5, "mean_absolute_difference_in_changes_between_members_as_percent_of_their_mean_size": null}}}]}